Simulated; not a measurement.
{"formula": "VPt4", "space_group": "I4/m", "property": "orbital make-up of the electronic states", "method": {"name": "r²SCAN, with Löwdin's projections of the states", "program": "our DFT code", "known_error": "In our tests on 61 crystals, our DFT code and VASP agreed within 0.05 eV on a centre and 1 point on a share nine times in ten, but another choice of orbitals often changes a share by 10 to 60% of itself, and typically moves a centre by 0.1 eV, or by 0.3 for an early metal's d and 0.7 for a metal's p."}, "notes": ["Our DFT code projects the states on free atoms' orbitals, made orthogonal by Löwdin's method, and our own script averages over energy, so counts and shares are approximate.", "A shell's centre is the mean energy of the middle 80% of its filled states, over all its element's atoms, and its marks are the means around their 10% and 90% points. Its count includes its share of the bonds, so a formally empty shell has one too.", "Energies are from the Fermi level, and states are counted down to −12 eV, or −17 for V 3d. A shell may have gaps between its marks, so its centre is a mean and needn't be a level. Weight in a distant band can pull a mark far out, and the centre too.", "Densities of states are of both spins, and are converged to about 5%, except beside narrow peaks and in dips. Those at the Fermi level are averaged over about 0.1 eV, so beside a steep edge they take in its tail.", "The rest of the states lies in shells that aren't named, such as most elements' outer s, or in no orbital, as between the atoms. Most metals' empty p shells aren't projected on, so their neighbours' counts and shares take in part of that weight.", "These states are calculated without spin–orbit coupling, which would split Pt 5d.", "The remaining notes are on the crystal's structure and ground state.", "r²SCAN can give a metal moments that are too large, or that the real one lacks, and can choose the wrong order."], "caution": "The crystal's structure or ground state is in some doubt; see the notes after the results.", "structure": {"cell": {"a": 6.188, "c": 3.874}, "sites": [["V", "2a", 0, 0, 0], ["Pt", "8h", 0.2047, 0.3978, 0]], "relaxed_in": "r²SCAN", "starting_structure": "a calculated one from the Alexandria database"}, "values": {"filled_shells": {"V 3d": {"electrons_per_atom": 3.8, "centre_eV": -2.14, "lower_mark_eV": -5.6, "upper_mark_eV": -0.3}, "Pt 5d": {"electrons_per_atom": 8.9, "centre_eV": -3.65, "lower_mark_eV": -6.2, "upper_mark_eV": -0.9}}, "states_at_the_fermi_level_per_eV_per_atom": 1.11, "mean_states_per_eV_per_atom_in_ranges_from_the_fermi_level": {"−1.5 to 0 eV": 1.0, "−0.3 to 0 eV": 1.31, "0 to 0.3 eV": 0.98, "0 to 1.5 eV": 0.82}, "shares_at_the_fermi_level_percent": {"Pt 5d": 63, "V 3d": 26, "the rest": 11}, "states_at_the_fermi_level_per_eV_per_atom_of_its_element": {"V 3d": 1.43, "Pt 5d": 0.88}}, "ground_state": {"method": "r²SCAN", "program": "our DFT code", "energy_above_hull_meV_per_atom": 51, "magnetic_order": "antiferromagnetic"}, "notes_on_the_results": {"notes": ["Within 1.5 eV of the Fermi level the density of states, per eV and atom and averaged over about 0.1 eV, is highest (1.44) at −0.30 eV. It stays above half of that from −0.83 to +0.47 eV. Within 1.5 eV of the Fermi level it is lowest (0.54) at +0.60 eV.", "The remaining notes are on the crystal's structure and ground state.", "A further run with spin–orbit coupling ended with markedly other moments than the ground state's, which may or may not be the coupling's doing."]}, "run_times": {"this_property": ["Our DFT code, r²SCAN single point with density of states, 2 runs (10 atoms, 324 k-points, 2,057-point k-mesh for the density of states, spin-polarised): 32 to 34 s each on 16 vCPUs (AMD EPYC)."]}}